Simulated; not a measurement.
{"material": "amorphous Ga₁₇Se₈₃", "family": "infrared chalcogenide glasses", "design": {"base": "Se", "second": "Ga", "second_percent": 17, "third": null, "third_percent": 0, "fourth": null, "fourth_percent": 0}, "nominal_atomic_percent": {"Ga": 17.0, "Se": 83.0}, "method": "A learned potential (a NEP) made 4 melts of about 100 atoms at 1400 K. The DFT code then cooled them on r²SCAN+rVV10's own forces, from 1200 to 300 K at 14 K/ps under 0.3 GPa, at Γ, with large-core PAW datasets, a cutoff of 300 eV, a smearing of 0.15 eV, steps of 10 fs and a loose convergence of the electrons. It then relaxed the atoms and the volume at 0 K, with its usual datasets. The load was chosen to bring six trial glasses near their measured densities when a learned potential cooled them. So fast a quench leaves more disorder than a real glass has, and the composition may really crystallise or unmix. The DFT code calculated the cells in r²SCAN+rVV10 at Γ, without spin. A cell counts as relaxed if no force is over 0.15 eV/Å. A learned potential proposes how the ions follow a strain or a field, and directions in which it slides are pinned. That can leave one cell's modulus a fifth too high. The moduli are Voigt's averages, an upper bound. Neighbours are counted within 0.4 Å of the sum of their covalent radii but not across four-membered rings, and their means are over the atoms. The mean bond length averages each kind of bond's median. The formation energy is from the elements' crystals, in the same build and at the same cutoff but on their own k-meshes, with no correction. The electrons' responses are plain r²SCAN's. ε∞ and the Born charges are by perturbation theory, on a shifted 2×2×2 mesh. The spectrum is the DFT code's, of independent electrons on a 2×2×2 mesh, with the empty bands raised by HSE06's shift. Tauc's line is fitted where α is 100,000 to 400,000 per cm. The index is at 1550 nm, from that spectrum alone. The index leaves out the defects' absorption, below the Tauc gap or under 0.25 eV in r²SCAN. From that cut up to the foot of the range of Tauc's fit, or to 0.2 eV above the cut if that is higher, ε₂ is capped by a curve of Tauc's form, (1 − cut/E)², which is scaled to meet the spectrum there, so that ε₂ falls to zero with no step. That shape is a choice. The index's standard error holds the cut and the cap still. A nearly gapless cell's index can be a fifth from the others'. The gap between a cell's HSE06 levels is left out where its gap at Γ in r²SCAN+rVV10 is under 0.25 eV, as such a cell may have a lower state with spin. In plain r²SCAN the mean gap of the cells whose HSE06 gaps are given is 1.07 eV at Γ, but 0.95 eV on the spectrum's mesh, so a gap at Γ can overstate a cell's band gap.", "check_against_measurements": "None of these values has been checked against measurements.", "density_g_per_cm3": {"mean": 4.419, "standard_error": 0.03, "cells": 4}, "youngs_modulus_gpa": null, "refractive_index": {"mean": 2.695, "standard_error": 0.014, "cells": 4}, "static_dielectric_constant": {"mean": 11.322, "standard_error": 0.055, "cells": 3}, "tauc_gap_ev": {"mean": 1.35, "standard_error": 0.056, "cells": 4}, "mean_coordination": {"mean": 2.524, "standard_error": 0.01, "cells": 4}, "mean_bond_length_angstrom": {"mean": 2.394, "standard_error": 0.002, "cells": 4}, "formation_energy_ev_per_atom": {"mean": -0.183, "standard_error": 0.003, "cells": 4}, "reuss_lower_bound_on_youngs_modulus_gpa": null, "neighbours": {"Ga": {"Se": {"number": 4.0, "median_distance_angstrom": 2.418}}, "Se": {"Ga": {"number": 0.817, "median_distance_angstrom": 2.418}, "Se": {"number": 1.405, "median_distance_angstrom": 2.365}}}, "spectrum": {"note": "Near and below the gap it includes the defect states that so fast a quench leaves. There one cell's transition can dominate, and so coarse a mesh can exaggerate it.", "photon_energy_ev": [0.4, 0.9, 1.4, 1.9, 2.4, 2.9, 3.4, 3.9, 4.4], "epsilon_2": [0.0, 1.185, 0.24, 1.776, 4.028, 5.928, 6.972, 7.423, 7.089]}, "each_cells_hse06_gap_between_levels_at_gamma_ev": [null, 1.713, 1.431, 1.584], "hse06_shift_of_the_spectrum_ev": 0.522, "each_cells_refractive_index": [2.73, 2.673, 2.67, 2.705], "notes_on_the_results": {"why_null": "Values of youngs_modulus_gpa and reuss_lower_bound_on_youngs_modulus_gpa that aren't known to be sound are left out.", "remarks": ["Cell 1 gave no response to a field. Its gap in r²SCAN is under 0.25 eV, at Γ or on a 2×2×2 mesh, which is too narrow for a response to a field.", "HSE06's highest filled and lowest empty levels at Γ may be a defect's.", "HSE06's shift is how much further apart it puts the six levels on each side of the gap, on average, than r²SCAN does.", "Tauc's line is fitted to the cells' mean r²SCAN spectrum of independent electrons, raised by HSE06's shift, where α is 100,000 to 400,000 cm⁻¹.", "The cells that have a spectrum have a mean density of 4.419 g/cm³.", "The index depends on the place and the shape of its cut. With a linear ramp from 0.2 eV below the cut to 0.2 eV above it, in place of the cap, it would be 2.700."]}, "run_times": ["melt and quench on a learned NEP in LAMMPS, and an anneal on PET-MAD-S 1.6, of which only 4 hot melts are used here, 6 runs (97 to 104 atoms): 668 to 908 s each on 4 vCPUs (AMD EPYC, Intel Xeon).", "r²SCAN+rVV10 dynamics in the DFT code, for one of a quench's four stages, 16 runs (97 to 104 atoms): 187 to 260 s each on one H100.", "r²SCAN+rVV10 relaxation, 4 runs (97 to 104 atoms): 235 to 684 s each on 8 vCPUs (Intel Xeon).", "r²SCAN optical spectrum and HSE06 levels in the DFT code, 4 runs (97 to 104 atoms): 341 to 524 s each on 16 vCPUs (Intel Xeon).", "r²SCAN+rVV10 elastic constants in the DFT code, with the ions' moves proposed by the learned potential PET-MAD-S 1.6, 4 runs (97 to 104 atoms): 179 to 290 s each on 16 vCPUs (AMD EPYC).", "r²SCAN response to a field in the DFT code, 3 runs (97 to 103 atoms): 21 to 23 s each on one H100.", "r²SCAN+rVV10 force constants in the DFT code, along moves proposed by the learned potential PET-MAD-S 1.6, 3 runs (97 to 103 atoms): 133 to 192 s each on 16 vCPUs (AMD EPYC)."]}